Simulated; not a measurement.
{"formula": "Gd2O2S", "space_group": "P-3m1", "property": "effective masses", "method": {"name": "r²SCAN without spin–orbit coupling or phonons, as the bare bands' conductivity masses, averaged over each edge's carriers at 300 K", "program": "The DFT code and BoltzTraP2 26.3.1", "known_error": "We have no test on magnets, whose masses depend strongly on the functional."}, "notes": ["A carrier's mass is the harmonic mean over directions.", "The distance to the next band is the least at one k-point, among the states within 0.1 eV of the edge.", "The masses are averaged over magnetic domains.", "Spin–orbit coupling on its heavy atoms can change the masses markedly.", "The moments are held in their order, which a real crystal may have lost at 300 K. Another order, even of nearly the same energy, can halve or double a heavy mass.", "The remaining notes are on the crystal's structure and ground state.", "The gap in r²SCAN is typically 20 to 30% too narrow, by our tests.", "r²SCAN can choose the wrong magnetic order, or give one to a crystal that really has none."], "structure": {"cell": {"a": 3.854, "c": 6.67}, "sites": [["Gd", "2d", "1/3", "2/3", 0.2816], ["O", "2d", "1/3", "2/3", 0.6288], ["S", "1a", 0, 0, 0]], "relaxed_in": "r²SCAN", "starting_structure": "a measured one from the Crystallography Open Database"}, "values": {"electron_mass_mₑ": 1.1, "electron_masses_by_direction_mₑ": {"in the ab plane": 1.1, "along c": 1.2}, "electron_density_of_states_mass_mₑ": 1.3, "effective_density_of_conduction_states_at_300_K_per_cm3": 3.7e+19, "distance_to_the_next_conduction_band_of_its_spin_eV": 0.4, "hole_mass_mₑ": 1.3, "hole_masses_by_direction_mₑ": {"in the ab plane": 0.92, "along c": 4.9}, "hole_density_of_states_mass_mₑ": 2.9, "effective_density_of_valence_states_at_300_K_per_cm3": 1.3e+20, "distance_to_the_next_valence_band_of_its_spin_eV": 0.0}, "ground_state": {"method": "r²SCAN", "program": "dft", "energy_above_hull_meV_per_atom": 0, "magnetic_order": "antiferromagnetic"}, "notes_on_the_results": {"notes": ["Two bands of one spin meet at the valence top.", "The magnetic cell is twice as large as the crystal's primitive cell. That folds the bands, so the next band can be the same one, brought from another wavevector."]}, "run_times": {"this_property": ["r²SCAN single point with band energies, 5 runs (10 atoms, 288 k-points, spin-polarised): from 16 s (bands at 85 k-points) to 27 s (bands at 320 k-points) on 16 vCPUs, summing to 1.7 min.", "BoltzTraP2, band interpolation and Boltzmann transport (10 atoms, 10 bands, 601 irreducible k-points): 9 s on 4 vCPUs (AMD EPYC).", "Together these used 28 vCPU-minutes."]}}